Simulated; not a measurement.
{"formula": "SrSn4Te5", "space_group": "Immm", "property": "band gap", "method": {"name": "HSE06, without phonons or spin–orbit coupling, but for the values that name the coupling", "program": "dft"}, "notes": ["HSE06's band edges were sought on its k-mesh, at points where the ground state's bands lie at or near their edges, and where its own levels pointed to a narrower gap. So a place that symmetry doesn't fix is usually taken from those bands, and is only rough.", "The change that spin–orbit coupling makes to the gap is from HSE06 made self-consistent with it.", "In our tests on 16 gaps under 4 eV, HSE06 with the coupling was 0.2 eV narrower than measured on average, and it can be 1 eV narrower in an ionic crystal.", "Coordinates of k are in the reciprocal axes of the conventional cell.", "The remaining notes are on the crystal's structure and ground state.", "The ground state's two gaps alone don't show whether spin–orbit coupling has inverted the bands."], "structure": {"cell": {"a": 4.526, "b": 6.401, "c": 22.737}, "sites": [["Sr", "2a", 0, 0, 0], ["Sn", "4i", 0, 0, 0.2024], ["Sn", "4i", 0, 0, 0.3989], ["Te", "2d", 0.5, 0, 0.5], ["Te", "4j", 0.5, 0, 0.1054], ["Te", "4j", 0.5, 0, 0.3013]], "relaxed_in": "r²SCAN+rVV10", "starting_structure": "a calculated one from the Alexandria database"}, "values": {"band_gap_eV": 0.69, "gap_type": "indirect", "valence_top_at": "near k = (0, 0.45, 0)", "conduction_bottom_at": "zone-boundary point k = (0.5, 0.5, 0)", "least_direct_gap_eV": 0.74, "least_direct_gap_at": "near k = (0, 0.45, 0)", "band_gap_with_spin_orbit_eV": 0.49, "gap_type_with_spin_orbit": "direct, or nearly so", "least_direct_gap_with_spin_orbit_eV": 0.49}, "ground_state": {"method": "r²SCAN+rVV10", "program": "dft", "energy_above_hull_meV_per_atom": 28, "band_gap_eV": 0.5, "band_gap_with_spin_orbit_eV": 0.32, "magnetic_order": "none"}, "notes_on_the_results": {"on_the_method": {"known_error": "In our tests on 27 semiconductors to which it gave under 1 eV, HSE06 missed the measured gap by 0.2 eV on average."}}, "run_times": {"this_property": ["HSE06 single point with band energies, 3 runs (10 atoms): from 26 s (15 k-points, bands at 11 k-points) to 48 s (64 k-points, bands at 10 k-points) on 16 vCPUs (AMD EPYC), summing to 1.8 min.", "HSE06+SOC single point with band energies (10 atoms, 48 k-points, bands at 2 k-points): 2.9 min on 32 vCPUs (AMD EPYC).", "Together these used 2.0 vCPU-hours."]}}